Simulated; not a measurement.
{"formula": "LaV2Al20", "space_group": "Fd-3m", "property": "sound speeds, the Debye temperature, and rough estimates of the thermal conductivity", "method": {"name": "Christoffel's equation for sound, starting from the crystal as relaxed in vdW-DF3-opt2", "program": "VASP 6.6.1", "run_in": "vdW-DF3-opt2", "by_quantity": ["Debye temperature, longitudinal speed of sound, transverse speed of sound: vdW-DF3-opt2, from the elastic constants"], "in_general": "The elastic constants, from strained cells in the ground state's own method, give the speeds and the Debye temperature. Cahill's model gives the conductivity of a glass, and Slack's formula a rough one for the crystal, with no scattering calculated and the anharmonicity guessed from Poisson's ratio. In our test on 51 measured crystals, with r²SCAN's elastic constants, Slack's was typically off by a factor of 2.6, either way. The ground state's own program gives the stresses. Our own scripts fit the elastic constants to them, and apply the published formulas."}, "values": {"longitudinal_sound_speed_of_a_polycrystal_in_km/s": 7.11, "shear_sound_speed_of_a_polycrystal_in_km/s": 4.23, "Debye_mean_of_the_sound_speeds_in_km/s": 4.68, "highest_sound_speed_in_any_direction_in_km/s": 7.2, "lowest_sound_speed_in_any_direction_in_km/s": 4.05, "acoustic_impedance_of_a_polycrystal_in_MRayl": 24.0, "Debye_temperature_from_the_elastic_constants_in_K": 545, "least_lattice_thermal_conductivity_at_300_K_by_Cahill's_model_in_W/(m_K)": 1.1, "lattice_thermal_conductivity_at_300_K_by_Slack's_formula_in_W/(m_K)": null}, "structure": {"origin_choice": 2, "cell": {"a": 14.543}, "sites": [["La", "8a", 0.125, 0.125, 0.125], ["V", "16d", 0.5, 0.5, 0.5], ["Al", "16c", 0, 0, 0], ["Al", "48f", 0.4873, 0.125, 0.125], ["Al", "96g", 0.0584, 0.0584, 0.3262]], "relaxed_in": "vdW-DF3-opt2", "starting_structure": "a measured one from the Crystallography Open Database"}, "notes_on_the_results": {"notes": ["Sound, from the elastic constants by VASP's vdW-DF3-opt2: in a polycrystal 7.11 km/s lengthwise and 4.23 in shear, from a bulk modulus of 89.9 GPa, a shear modulus of 60.2 GPa and a density of 3.37 g/cm³. Its acoustic impedance is 24.0 MRayl.", "The three waves' speeds in km/s are 6.97, 4.35 and 4.35 along a. Over all directions they range from 4.05 to 7.20.", "Debye temperature: 545 K, from a mean speed of 4.68 km/s, which is over the single crystal's directions and weights the slowest waves most.", "Cahill's model gives 1.10 W/(m K) at 300 K for the conductivity that its lattice would have as a glass, which is roughly the least that it could have.", "In vdW-DF3-opt2 it is a metal, whose electrons carry and scatter heat, so Slack's estimate is left out."]}, "run_times": {"this_calculation": ["The learned potential PET-OMat, finite-difference Hessian to precondition DFT's relaxation, 2 runs (46 atoms): 13 s each on 4 vCPUs (Intel Xeon).", "VASP, vdW-DF3-opt2 relaxation in a fixed cell for the elastic constants, 2 runs (46 atoms, 6×6×6 k-mesh, 3 steps): 35 to 40 min each on 32 vCPUs.", "Together these used 40 vCPU-hours."]}}